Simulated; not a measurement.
{"formula": "YbRhCu", "space_group": "Imma", "property": "orbital make-up of the electronic states", "method": {"name": "r²SCAN, with Löwdin's projections of the states", "program": "our DFT code", "known_error": "In our tests on 61 crystals, our DFT code and VASP agreed within 0.05 eV on a centre and 1 point on a share nine times in ten, but another choice of orbitals often changes a share by 10 to 60% of itself, and typically moves a centre by 0.1 eV, or by 0.3 for an early metal's d and 0.7 for a metal's p."}, "notes": ["Our DFT code projects the states on free atoms' orbitals, made orthogonal by Löwdin's method, and our own script averages over energy, so counts and shares are approximate.", "A shell's centre is the mean energy of the middle 80% of its filled states, over all its element's atoms, and its marks are the means around their 10% and 90% points. Its count includes its share of the bonds, so a formally empty shell has one too.", "Energies are from the Fermi level, and states are counted down to −12 eV, or −17 for Yb 5d. A shell may have gaps between its marks, so its centre is a mean and needn't be a level. Weight in a distant band can pull a mark far out, and the centre too.", "Densities of states are of both spins, and are converged to about 5%, except beside narrow peaks and in dips. Those at the Fermi level are averaged over about 0.1 eV, so beside a steep edge they take in its tail.", "The rest of the states lies in shells that aren't named, such as most elements' outer s, or in no orbital, as between the atoms. Most metals' empty p shells aren't projected on, so their neighbours' counts and shares take in part of that weight.", "The d shell of Yb is wide enough to take in part of the neighbours' states, so its weight in the filled states and at the Fermi level can be too high.", "These states are calculated without spin–orbit coupling, which would split Yb 4f.", "The remaining notes are on the crystal's structure and ground state.", "r²SCAN binds trivalent Yb too weakly, by about 0.6 eV for each Yb atom beyond its usual error, and divalent YbCl₂ by 0.4, in our tests against measurement. It also puts Yb's filled 4f levels too high, which narrows the gap of a compound of divalent Yb or closes it."], "caution": "The crystal's structure or ground state is in some doubt; see the notes after the results.", "values": {"filled_shells": {"Yb 5d": {"electrons_per_atom": 2.0, "centre_eV": -2.78, "lower_mark_eV": -4.9, "upper_mark_eV": -0.6}, "Yb 4f": {"electrons_per_atom": 13.6, "centre_eV": -0.7, "lower_mark_eV": -1.1, "upper_mark_eV": -0.3}, "Rh 4d": {"electrons_per_atom": 8.4, "centre_eV": -2.26, "lower_mark_eV": -4.1, "upper_mark_eV": -0.6}, "Cu 3d": {"electrons_per_atom": 9.7, "centre_eV": -3.02, "lower_mark_eV": -4.0, "upper_mark_eV": -1.6}}, "states_at_the_fermi_level_per_eV_per_atom": 1.63, "mean_states_per_eV_per_atom_in_ranges_from_the_fermi_level": {"−1.5 to 0 eV": 3.78, "−0.3 to 0 eV": 1.67, "0 to 0.3 eV": 0.84, "0 to 1.5 eV": 0.5}, "shares_at_the_fermi_level_percent": {"Yb 4f": 60, "Rh 4d": 20, "Yb 5d": 9, "Cu 3d": 4, "the rest": 7}, "states_at_the_fermi_level_per_eV_per_atom_of_its_element": {"Yb 5d": 0.42, "Yb 4f": 2.94, "Rh 4d": 0.98, "Cu 3d": 0.19}}, "structure": {"cell": {"a": 4.957, "b": 5.445, "c": 7.373}, "sites": [["Yb", "4e", 0, 0.25, 0.6239], ["Rh", "4a", 0, 0, 0], ["Cu", "4c", 0.25, 0.25, 0.25]], "relaxed_in": "r²SCAN", "starting_structure": "a guess, made by putting other elements into another crystal's structure, and relaxing or resizing it with learned potentials"}, "ground_state": {"method": "r²SCAN", "program": "our DFT code", "energy_above_hull_meV_per_atom": 0, "magnetic_order": "antiferromagnetic", "kind_of_order_is_decided_in_this_method": false}, "notes_on_the_results": {"notes": ["Within 1.5 eV of the Fermi level the density of states, per eV and atom and averaged over about 0.1 eV, is highest (11.02) at −0.75 eV. It stays above half of that from −0.93 to −0.63 eV. Within 1.5 eV of the Fermi level it is lowest (0.35) at +0.55 eV.", "The remaining notes are on the crystal's structure and ground state.", "The magnetic order is undecided, since the lowest states are too close to rank with confidence. DFT often gives a metal weak moments that the real one lacks, so this one's may not be real.", "Spin–orbit coupling takes the ground state's density of states at the Fermi level from 1.63 to 2.26 per eV per atom. So large a change may come from a sharp peak, and is then unreliable.", "Spin–orbit coupling takes the ground state's largest spin moment from 0.32 to 0.20 μB."]}, "run_times": {"this_property": ["Our DFT code, r²SCAN single point with density of states (12 atoms, 245 k-points, 1,404-point k-mesh for the density of states, spin-polarised): 2.6 min on 16 vCPUs (AMD EPYC)."]}}